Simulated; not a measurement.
{"formula": "Ti3MnFe2", "space_group": "P4/mmm", "property": "relaxed structure and formation energy", "method": {"name": "r²SCAN", "program": "dft", "known_error": "On magnetic metals in our tests, it missed measured formation enthalpies by 0.08 eV per atom and volumes by 2% on average. Its competing phases and elements may have used any of our builds. Put on one zero, their energies agreed within 0.13 meV per atom in nine of ten, but about one magnetic run in fifty ended in another state."}, "notes": ["A learned potential took the relaxation's first steps, and DFT finished it. No distortion of lower symmetry was looked for, except any that an order of spins or orbitals brings, so the crystal may be unstable against one.", "The hull is built from a list of measured and predicted phases of these elements, in the same method. Most of those were relaxed by a learned potential and then loosely by DFT, which in a few left the potential's cell as it was.", "In our tests the cohesive energies of 22 transition metals missed by 0.4 eV per atom on average, and a compound carries its elements' errors in proportion.", "The states at the Fermi level are averaged over about 0.1 eV.", "A label such as Ti1 counts that element's sites, in the structure's order.", "The formation energy is relative to ω-Ti (lower in r²SCAN than its usual form), antiferromagnetic δ-Mn (lower in r²SCAN than its usual form) and ferromagnetic bcc Fe.", "Our list of phases has no other structure of this formula, so none was compared.", "r²SCAN puts the magnetic metals Cr, Fe and Co too low in energy beside many of their compounds, so one that has been made can seem unstable, most of all where that element is among its competing phases. In our tests, the formation energies of CoSb, Co₂P, Zr₂Co, HfCo₂, FeGe, FeSi and Cr₃Si lay about 0.1 to 0.2 eV per atom above measured ones, but those of Pt's alloys with Cr or Fe (CrPt₃, FePt, FePt₃ and Fe₃Pt) lay about as far below.", "r²SCAN can give a metal moments that are too large, or that the real one lacks, and can choose the wrong order."], "values": {"formation_energy_eV_per_atom": -0.187, "energy_above_hull_meV_per_atom": 10, "cohesive_energy_eV_per_atom": 4.62, "band_gap_eV": 0.0, "states_at_fermi_level_per_eV_per_atom": 0.36, "unenhanced_sommerfeld_coefficient_mJ_per_K2_per_mol_of_atoms": 0.84, "density_g_per_cm3": 6.65, "volume_Å3_per_atom": 12.91, "magnetic_order": "ferromagnetic", "kind_of_order_is_decided_in_this_method": true, "net_moment_μB_per_formula_unit": 0.62, "dimensions_of_bonding": 3, "is_polar": false, "nearest_neighbours_Å": {"Ti–Fe": 2.55, "Ti–Mn": 2.57}, "neighbours": {"Ti1": "8 Fe at 2.55 Å and 6 Ti at 2.95 Å", "Ti2": "4 Fe at 2.56 Å, 4 Mn at 2.57 Å and 6 Ti (5 at 2.95 and 1 at 3.01 Å)", "Mn": "8 Ti at 2.57 Å, 4 Mn at 2.95 Å and 2 Fe at 2.99 Å", "Fe": "8 Ti (4 at 2.55 and 4 at 2.56 Å), 5 Fe (1 at 2.92 and 4 at 2.95 Å) and 1 Mn at 2.99 Å"}, "lowest_mixture_of_other_formulas": [{"formula": "Ti6MnFe5", "space_group": "Cmmm", "share_of_atoms": 0.8, "formation_energy_eV_per_atom": -0.215, "structure_is_from": "Alexandria"}, {"formula": "TiMn", "space_group": "Pm-3m", "share_of_atoms": 0.2, "formation_energy_eV_per_atom": -0.124, "structure_is_by_analogy": true}], "energy_above_that_mixture_meV_per_atom": 10}, "structure": {"cell": {"a": 2.95, "c": 8.902}, "sites": [["Ti", "1a", 0, 0, 0], ["Ti", "2g", 0, 0, 0.3309], ["Mn", "1d", 0.5, 0.5, 0.5], ["Fe", "2h", 0.5, 0.5, 0.1638]], "relaxed_in": "r²SCAN", "before_relaxation": {"source": "a calculated one from the Alexandria database", "space_group": "P4/mmm", "cell": {"a": 2.959, "c": 8.891}, "sites": [["Ti", "1a", 0, 0, 0], ["Ti", "2g", 0, 0, 0.3337], ["Mn", "1d", 0.5, 0.5, 0.5], ["Fe", "2h", 0.5, 0.5, 0.1644]]}}, "notes_on_the_results": {"notes": ["The relaxed crystal is itself among the listed phases, one from Alexandria."]}, "run_times": {"relaxation_and_ground_state": ["The learned potential PET-OMat, first guess at the structure, which DFT may not use (6 atoms): 9 s on 4 vCPUs (AMD EPYC).", "r²SCAN single point, 11 runs (spin-polarised): from 29 s (6 atoms, 384 k-points, light settings) to 64 s (6 atoms, 128 k-points) on 4 vCPUs (Intel Xeon), summing to 8.1 min.", "r²SCAN relaxation, 7 runs (spin-polarised): from 15 s (6 atoms, 432 k-points, 10 steps) to 49 s (12 atoms, 270 k-points, 6 steps) on 16 vCPUs, summing to 3.8 min.", "r²SCAN relaxation (6 atoms, 486 k-points, 5 steps): 13 s on 4 vCPUs (Intel Xeon).", "r²SCAN single point, 18 runs: from 4 s (6 atoms, 392 k-points, light settings) to 71 s (12 atoms, 216 k-points, spin-polarised, light settings) on 4 vCPUs, summing to 8.1 min.", "r²SCAN single point, 5 runs (spin-polarised): from 15 s (12 atoms, 576 k-points) to 3.4 min (24 atoms, 288 k-points) on 16 vCPUs (Intel Xeon), summing to 5.5 min.", "r²SCAN single point with band energies (6 atoms, 1,152 k-points, bands at 256 k-points, spin-polarised): 7 s on 16 vCPUs (AMD EPYC).", "Together these used 3.6 vCPU-hours."]}}